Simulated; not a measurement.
{"formula": "MgTi2Co2Ir2Al", "space_group": "P-4m2", "property": "relaxed structure and formation energy", "method": {"name": "r²SCAN", "program": "dft", "known_error": "On magnetic metals in our tests, it missed measured formation enthalpies by 0.08 eV per atom and volumes by 2% on average. Its competing phases and elements may have used any of our builds. Put on one zero, their energies agreed within 0.13 meV per atom in nine of ten, but about one magnetic run in fifty ended in another state."}, "notes": ["A learned potential took the relaxation's first steps, and DFT finished it. No distortion of lower symmetry was looked for, except any that an order of spins or orbitals brings, so the crystal may be unstable against one.", "The values with spin–orbit coupling rest on a further run, with no atom moved and the spins started along c. All the others leave it out.", "The hull is built from a list of measured and predicted phases of these elements, in the same method. Most of those were relaxed by a learned potential and then loosely by DFT, which in a few left the potential's cell as it was.", "In our tests the cohesive energies of 22 transition metals missed by 0.4 eV per atom on average, and a compound carries its elements' errors in proportion.", "The states at the Fermi level are averaged over about 0.1 eV.", "A label such as Ti1 counts that element's sites, in the structure's order.", "Our list of phases has no other structure of this formula, so none was compared.", "r²SCAN puts the magnetic metals Cr, Fe and Co too low in energy beside many of their compounds, so one that has been made can seem unstable, most of all where that element is among its competing phases. In our tests, the formation energies of CoSb, Co₂P, Zr₂Co, HfCo₂, FeGe, FeSi and Cr₃Si lay about 0.1 to 0.2 eV per atom above measured ones, but those of Pt's alloys with Cr or Fe (CrPt₃, FePt, FePt₃ and Fe₃Pt) lay about as far below.", "r²SCAN can give a metal moments that are too large, or that the real one lacks, and can choose the wrong order."], "structure": {"cell": {"a": 4.263, "c": 6.03}, "sites": [["Mg", "1a", 0, 0, 0], ["Ti", "1b", 0.5, 0.5, 0], ["Ti", "1d", 0, 0, 0.5], ["Co", "2g", 0, 0.5, 0.2555], ["Ir", "2g", 0, 0.5, 0.7438], ["Al", "1c", 0.5, 0.5, 0.5]], "relaxed_in": "r²SCAN", "before_relaxation": {"source": "a calculated one from the Open Quantum Materials Database", "space_group": "P-4m2", "cell": {"a": 4.268, "c": 6.022}, "sites": [["Mg", "1a", 0, 0, 0], ["Ti", "1b", 0.5, 0.5, 0], ["Ti", "1d", 0, 0, 0.5], ["Co", "2g", 0, 0.5, 0.2555], ["Ir", "2g", 0, 0.5, 0.7438], ["Al", "1c", 0.5, 0.5, 0.5]]}}, "values": {"formation_energy_eV_per_atom": -0.716, "energy_above_hull_meV_per_atom": 17, "cohesive_energy_eV_per_atom": 5.51, "band_gap_eV": 0.0, "states_at_fermi_level_per_eV_per_atom": 0.28, "unenhanced_sommerfeld_coefficient_mJ_per_K2_per_mol_of_atoms": 0.67, "density_g_per_cm3": 9.84, "volume_Å3_per_atom": 13.7, "magnetic_order": "antiferromagnetic", "kind_of_order_is_decided_in_this_method": true, "net_moment_μB_per_formula_unit": 0.0, "formation_energy_with_spin_orbit_eV_per_atom": -0.708, "band_gap_with_spin_orbit_eV": 0.0, "states_at_fermi_level_with_spin_orbit_per_eV_per_atom": 0.3, "dimensions_of_bonding": 3, "is_polar": false, "nearest_neighbours_Å": {"Ir–Al": 2.59, "Ti–Co": 2.59, "Ti–Ir": 2.59, "Mg–Co": 2.63}, "neighbours": {"Mg": "4 Co at 2.63 Å, 4 Ir at 2.63 Å and 6 Ti at 3.01 Å", "Ti1": "4 Co at 2.63 Å, 4 Ir at 2.63 Å, 4 Mg at 3.01 Å and 2 Al at 3.01 Å", "Ti2": "4 Ir at 2.59 Å, 4 Co at 2.59 Å, 4 Al at 3.01 Å and 2 Mg at 3.01 Å", "Co": "4 Ti (2 at 2.59 and 2 at 2.63 Å), 2 Al at 2.59 Å, 2 Mg at 2.63 Å and 6 Ir (1 at 2.94, 4 at 3.01 and 1 at 3.09 Å)", "Ir": "4 Ti (2 at 2.59 and 2 at 2.63 Å), 2 Al at 2.59 Å, 2 Mg at 2.63 Å and 6 Co (1 at 2.94, 4 at 3.01 and 1 at 3.09 Å)", "Al": "4 Ir at 2.59 Å, 4 Co at 2.59 Å and 6 Ti at 3.01 Å"}, "lowest_mixture_of_other_formulas": [{"formula": "Co2TiAl", "space_group": "Fm-3m", "share_of_atoms": 0.5, "formation_energy_eV_per_atom": -0.604, "structure_is_from": "the Materials Project"}, {"formula": "MgTiIr2", "space_group": "Fm-3m", "share_of_atoms": 0.5, "formation_energy_eV_per_atom": -0.861, "structure_is_from": "the Materials Project"}], "energy_above_that_mixture_meV_per_atom": 17}, "notes_on_the_results": {"notes": ["The formation energy is relative to hcp Mg, ω-Ti (lower in r²SCAN than its usual form), ferromagnetic fcc Co (lower in r²SCAN than its usual form), fcc Ir and fcc Al.", "Its electrons could fill whole bands, but these overlap the next by at least 1.53 eV."]}, "run_times": {"relaxation_and_ground_state": ["The learned potential PET-OMat, first guess at the structure, which DFT may not use (8 atoms): 11 s on 4 vCPUs (AMD EPYC).", "r²SCAN single point, 10 runs: from 10 s (8 atoms, 96 k-points, spin-polarised) to 34 s (16 atoms, 196 k-points, spin-polarised, light settings) on 4 vCPUs (AMD EPYC), summing to 3.6 min.", "r²SCAN single point, 8 runs (spin-polarised): from 11 s (16 atoms, 200 k-points, light settings) to 70 s (16 atoms, 400 k-points) on 16 vCPUs, summing to 4.4 min.", "r²SCAN relaxation, 6 runs (spin-polarised): from 11 s (8 atoms, 360 k-points, 5 steps) to 72 s (32 atoms, 90 k-points, 5 steps) on 16 vCPUs (AMD EPYC), summing to 3.5 min.", "r²SCAN single point (8 atoms, 392 k-points, spin-polarised, light settings): 37 s on 4 vCPUs (AMD EPYC).", "r²SCAN single point with band energies (16 atoms, 400 k-points, bands at 184 k-points, spin-polarised): 61 s on 16 vCPUs (AMD EPYC).", "r²SCAN single point with density of states (16 atoms, 5×5×5 k-mesh, 10×10×10 k-mesh for the density of states, spin-polarised): 43 s on 16 vCPUs (AMD EPYC).", "r²SCAN+SOC single point with density of states (16 atoms, 5×5×5 k-mesh, 10×10×10 k-mesh for the density of states): 92 s on 16 vCPUs (AMD EPYC).", "Together these used 3.3 vCPU-hours."]}}